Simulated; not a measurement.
{"formula": "NbNi6Cu5", "space_group": "P2/m", "property": "Bader charges", "method": {"name": "r²SCAN, with Bader's analysis of the density", "program": "our DFT code", "known_error": "In our tests on over 100 crystals, our DFT code's and VASP's mean charges of an element differed by 0.01 e in the median, and by about 0.3 e at most, in perchlorates, where our DFT code's match a calculation with all the electrons."}, "notes": ["Sites are numbered by element in the order of the structure's list, and are given only where an element's atoms differ by 0.05 e or more.", "A Bader charge is not an oxidation state: in a salt it's usually smaller, and in an alloy it also counts how the atoms share the space.", "Our own script averages the atoms' charges, and gives any maximum of the density on a bond between two like atoms of a non-metal or metalloid to those atoms.", "Electrons between the atoms, as in an electride, count as an atom's unless the density has a maximum there."], "structure": {"cell": {"a": 4.282, "b": 5.205, "c": 6.159, "beta": 94.26}, "sites": [["Nb", "1a", 0, 0, 0], ["Ni", "2j", 0.5, 0.2574, 0], ["Ni", "4o", 0.1538, 0.2531, 0.3356], ["Cu", "1b", 0, 0.5, 0], ["Cu", "2m", 0.3503, 0, 0.6634], ["Cu", "2n", 0.3443, 0.5, 0.6684]], "relaxed_in": "r²SCAN", "starting_structure": "a calculated one from the Alexandria database"}, "values": {"mean_charges_e": {"Nb": 1.22, "Ni": -0.18, "Cu": -0.02}, "charges_of_unlike_sites_e": {"Ni1": -0.25, "Ni2": -0.15, "Cu1": -0.13, "Cu2": -0.03, "Cu3": 0.04}, "mean_basin_volumes_Å3": {"Nb": 12.2, "Ni": 11.5, "Cu": 11.1}}, "ground_state": {"method": "r²SCAN", "program": "our DFT code", "energy_above_hull_meV_per_atom": 81, "magnetic_order": "none"}, "run_times": {"this_property": ["Our DFT code, r²SCAN single point with Bader charges (12 atoms, 648 k-points): 35 s on 16 vCPUs (Intel Xeon)."]}}